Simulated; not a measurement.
{"formula": "CsPb2PuBr8", "space_group": "P2/m", "property": "band gap", "method": {"name": "HSE06, without phonons or spin–orbit coupling", "program": "dft", "known_error": "We have no test on such magnets, and in our tests on four magnetic dioxides of actinides HSE06 missed the measured gap by 0.3 eV on average."}, "notes": ["The least direct gap is taken within one spin.", "Spin–orbit coupling, which is left out, splits a partly filled f shell, and may change this gap markedly.", "Coordinates of k are in the reciprocal axes of the conventional cell.", "The remaining notes are on the crystal's structure and ground state.", "A partly filled 5f shell has several states in r²SCAN, and a calculation can end in one that is up to 0.1 eV per atom above the lowest, with another gap and another ranking of the magnetic orders.", "r²SCAN puts the filled 5f levels of plutonium too high and the empty ones too low, so the real gap may be much wider than r²SCAN's, as it was by 1.5 to 2 eV in our tests of three dioxides.", "r²SCAN+rVV10 can choose the wrong magnetic order, or give one to a crystal that really has none."], "caution": "The crystal's structure or ground state is in some doubt; see the notes after the results.", "values": {"band_gap_eV": 3.29, "gap_type": "indirect", "valence_top_at": "Γ", "conduction_bottom_at": "zone-boundary point k = (0.5, 0.5, −0.5)", "least_direct_gap_eV": 3.34, "least_direct_gap_at": "zone-boundary point k = (0, 0.5, 0)", "band_gap_with_spin_orbit_eV": null}, "structure": {"cell": {"a": 7.048, "b": 9.412, "c": 6.938, "beta": 90.91}, "sites": [["Cs", "1a", 0, 0, 0], ["Pb", "2l", 0.5, 0.2498, 0.5], ["Pu", "1b", 0, 0.5, 0], ["Br", "2m", 0.2557, 0, 0.5799], ["Br", "2n", 0.236, 0.5, 0.6556], ["Br", "4o", 0.2651, 0.2922, 0.1373]], "relaxed_in": "r²SCAN+rVV10", "starting_structure": "a calculated one from the Alexandria database"}, "ground_state": {"method": "r²SCAN+rVV10", "program": "dft", "energy_above_hull_meV_per_atom": 97, "band_gap_eV": 0.88, "band_gap_with_spin_orbit_eV": 0.77, "magnetic_order": "ferromagnetic", "kind_of_order_is_decided_in_this_method": false}, "notes_on_the_results": {"notes": ["Both edges belong to the majority spin.", "HSE06 with spin–orbit coupling isn't set up here for magnets. The change that the coupling makes in r²SCAN+rVV10 would leave a gap of 3.18 eV, but what it does to this partly filled shell there needn't hold in HSE06.", "The remaining notes are on the crystal's structure and ground state.", "The ground state's moments on plutonium are the spins alone, without the orbital moments that spin–orbit coupling brings. The real moments on plutonium, and their order, may be quite different, or they may vanish.", "The magnetic order is undecided, since the lowest states are too close to rank with confidence."]}, "run_times": {"this_property": ["HSE06 single point with band energies (12 atoms, 3×3×3 k-mesh, bands at 8 k-points, spin-polarised): 9.7 min on 16 vCPUs (Intel Xeon).", "HSE06 single point with band energies (12 atoms, 3×3×3 k-mesh, bands at 8 k-points, spin-polarised): 6.0 min on 32 vCPUs (Intel Xeon).", "PBEsol+U single point, 3 runs (12 atoms, 8 k-points, spin-polarised): 35 s to 1.8 min each on 4 vCPUs (Intel Xeon), summing to 3.6 min.", "PBEsol+U search for the lowest filling of the orbitals (12 atoms, 8 k-points, spin-polarised, light settings): 1.8 min on 4 vCPUs (Intel Xeon).", "Together these used 6.1 vCPU-hours."]}}